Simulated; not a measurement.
{"formula": "VCoNiRh", "space_group": "Pmmm", "property": "plasma frequency and Fermi velocity", "method": {"name": "r²SCAN", "program": "The DFT code and BoltzTraP2 26.3.1", "known_error": "In our tests on 28 metals, its plasma frequencies missed the measured ones by 13% in the median and were mostly too high, most of all in the magnets Fe and FeSn, at 1.7 and 2.6 times the measured."}, "notes": ["BoltzTraP2 interpolated the bands from 637 irreducible k-points. The sums over the Fermi surface are at 300 K, without spin–orbit coupling. The plasma frequency is Drude's, unscreened. All electrons are taken to have one mean free path λ, which isn't calculated. Correlations that make electrons heavier are left out.", "These are the figures of the magnetic order that is given, and can change much with that order.", "The remaining notes are on the crystal's structure and ground state.", "r²SCAN puts the magnetic metals Cr, Fe and Co too low in energy beside many of their compounds, so one that has been made can seem unstable, most of all where that element is among its competing phases.", "r²SCAN can give a metal moments that are too large, or that the real one lacks, and can choose the wrong order."], "values": {"plasma_frequency_eV": 4.0, "rms_fermi_velocity_1e5_m_per_s": 4.13, "resistivity_times_mean_free_path_1e-16_ohm_m2": 14.1, "lowest_plasma_frequency_eV": 3.88, "highest_plasma_frequency_eV": 4.12, "resistivity_times_mean_free_path_along_best_axis_1e-16_ohm_m2": 13.2, "resistivity_times_mean_free_path_along_worst_axis_1e-16_ohm_m2": 15.1, "spin_polarisation_of_current_percent": -60}, "structure": {"cell": {"a": 3.582, "b": 3.634, "c": 3.665}, "sites": [["V", "1a", 0, 0, 0], ["Co", "1d", 0.5, 0, 0.5], ["Ni", "1g", 0, 0.5, 0.5], ["Rh", "1f", 0.5, 0.5, 0]], "relaxed_in": "r²SCAN", "starting_structure": "a calculated one from the Alexandria database"}, "ground_state": {"method": "r²SCAN", "program": "dft", "energy_above_hull_meV_per_atom": 13, "magnetic_order": "ferrimagnetic"}, "notes_on_the_results": {"notes": ["The plasma frequency is 4.12 eV along c, 4.00 along b and 3.88 along a, with a root mean square of 4.00.", "The resistivity times λ is 13.2 × 10⁻¹⁶ Ω m² along c, 14.2 along b and 15.1 along a, with a harmonic mean of 14.1.", "The mean plasma frequency is 1.78 eV for the majority spin and 3.58 eV for the minority spin, which add in squares. In these sums the two spins have 0.03 and 0.40 states per eV and atom, with root-mean-square velocities of 7.11 and 3.83 × 10⁵ m/s. With one relaxation time, the current's spin polarisation is 60%, in favour of the minority spin."]}, "run_times": {"this_property": ["r²SCAN single point with band energies, 3 runs (4 atoms, 4,394 k-points, spin-polarised): from 16 s (bands at 250 k-points) to 23 s (bands at 320 k-points) on 16 vCPUs (AMD EPYC), summing to 60 s.", "BoltzTraP2, band interpolation and Boltzmann transport, 2 runs (4 atoms, 14 bands): 16 s (250 irreducible k-points) and 20 s (637 irreducible k-points) on 4 vCPUs (Intel Xeon).", "Together these used 18 vCPU-minutes."]}}